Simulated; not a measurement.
{"formula": "MnFe2NiN", "space_group": "P4/mmm", "property": "magnetic ground state among collinear orders", "method": {"name": "r²SCAN", "program": "dft", "known_error": "On metals of V to Ni other than oxides and halides in our tests, it told rightly whether a magnet has a net moment or is an antiferromagnet in 82 of 96, made strong magnets' net moments 14% too large on average, and gave moments to 13 of 22 that have no magnetic order. Its competing phases and elements may have used any of our builds. Put on one zero, their energies agreed within 0.13 meV per atom in nine of ten, but about one magnetic run in fifty ended in another state."}, "notes": ["The moments are spins alone, and a site's is that within a sphere whose radius is about 0.4 of its atom's shortest bond.", "Moments that are too large can reverse the polarisation's sign, as they do in iron.", "In our tests r²SCAN made most magnetic metals' net moments too large, a few by over half. A weak moment can be several times too large, and even a large one may not be real."], "caution": "Some of these results are doubtful; see the notes after them.", "values": {"magnetic_order": "ferromagnetic", "kind_of_order_is_decided_in_this_method": true, "net_moment_μB_per_formula_unit": 9.73, "magnetisation_T": 2.04, "site_moments_μB": {"Mn": 3.08, "Fe": 2.63, "Ni": 0.84}, "spin_polarisation_at_fermi_level_percent": -64, "list_of_orders": [{"order": "parallel spins", "energy_meV_per_magnetic_atom": 0}, {"order": "spins opposed in 1/4 of the Fe–Fe pairs at 2.66 Å, 1/4 of the Fe–Mn pairs at 2.72 Å, half of the bridged Fe–Fe pairs at 3.76 Å and half of the Mn–Mn pairs at 3.92 Å", "energy_meV_per_magnetic_atom": 73}, {"order": "Fe opposed to Mn (spins opposed in none of the Fe–Fe pairs at 2.66 Å, all of the Fe–Mn pairs at 2.72 Å, none of the bridged Fe–Fe pairs at 3.76 Å and none of the Mn–Mn pairs at 3.92 Å)", "energy_meV_per_magnetic_atom": 75}, {"order": "spins opposed in half of the Fe–Fe pairs at 2.66 Å, half of the Fe–Mn pairs at 2.72 Å, all of the bridged Fe–Fe pairs at 3.76 Å and all of the Mn–Mn pairs at 3.92 Å", "energy_meV_per_magnetic_atom": 130}]}, "structure": {"cell": {"a": 3.764, "c": 3.919}, "sites": [["Mn", "1a", 0, 0, 0], ["Fe", "2e", 0, 0.5, 0.5], ["Ni", "1c", 0.5, 0.5, 0], ["N", "1b", 0, 0, 0.5]], "relaxed_in": "r²SCAN", "starting_structure": "a calculated one from the Alexandria database"}, "ground_state": {"method": "r²SCAN", "program": "dft", "energy_above_hull_meV_per_atom": 134}, "notes_on_the_results": {"notes": ["By their coarse meshes of k-points, the list's energies can be several meV off.", "The polarisation is averaged over about 0.1 eV, and is negative since it favours the minority spin.", "The pairs that N bridges at over 140° are Fe–N–Fe at 3.76 Å (180°); and Mn–N–Mn at 3.92 Å (180°).", "This is the lowest state found from 11 collinear starts. The list's distances and energies, per Mn or Fe or Ni atom, are from rougher runs with fewer k-points, on the structure relaxed from parallel spins. With the two compared states relaxed and with the full k-points, the best other state of short period, with Fe opposed to Mn, lies 71 meV per Mn or Fe or Ni atom higher. An order that turns over less often, as with two layers up and two down, or unevenly, as with one spin in four, lies closer to parallel spins, at +48 meV per Mn or Fe or Ni atom with the full k-points, but isn't counted as the best other state. The list leaves out further states, from +90 up."]}}